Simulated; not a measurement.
{"formula": "SrAu4Al2", "space_group": "I4/mmm", "property": "electric field gradients and quadrupole couplings", "method": {"name": "r²SCAN", "program": "dft", "known_error": "These runs use's own PAW data, which differ from the ground state's."}, "notes": ["The gradients are for atoms at rest. Vzz is the tensor's principal value of largest size. A coupling is the size of eQVzz/h, for the isotope's tabulated quadrupole moment Q (Stone, IAEA, INDC(NDS)-0833, 2021).", "Spin–orbit coupling is left out, which can move the gradients at and beside Au. In our tests it moved some heavy elements' by next to nothing, and Bi's in Bi₂Se₃ by over half."], "caution": "Some of these results are doubtful; see the notes after them.", "values": {"sites": {"Sr": {"Vzz_1e21_V_per_m2": 1.61, "asymmetry": 0.0, "isotope": "87Sr", "quadrupole_coupling_size_MHz": 11.9, "highest_NQR_line_MHz": 1.98}, "Au": {"Vzz_1e21_V_per_m2": 15.4, "asymmetry": 0.28, "Vzz_axis": "at right angles to c (towards a neighbouring Sr)", "isotope": "197Au", "quadrupole_coupling_size_MHz": 203, "highest_NQR_line_MHz": 103}, "Al": {"Vzz_1e21_V_per_m2": -0.43, "asymmetry": 0.0, "isotope": "27Al", "quadrupole_coupling_size_MHz": 1.53, "highest_NQR_line_MHz": 0.459}}}, "structure": {"cell": {"a": 6.971, "c": 5.487}, "sites": [["Sr", "2a", 0, 0, 0], ["Au", "8h", 0.3, 0.3, 0], ["Al", "4d", 0, 0.5, 0.25]], "relaxed_in": "r²SCAN", "starting_structure": "a calculated one from the Alexandria database"}, "ground_state": {"method": "r²SCAN", "program": "dft", "energy_above_hull_meV_per_atom": 67, "magnetic_order": "none"}, "notes_on_the_results": {"notes": ["By Löwdin's projections in the DFT code, Au's d orbitals hold 9.65 electrons, and dxy + dx²−y² − (dxz + dyz)/2 − dz² is −0.04, with z along the axis of Vzz. These counts move charge from anions to cations, so they compare only between sites with like neighbours, and to about 0.03 electron. A positive imbalance makes Vzz more positive, but uneven p orbitals, which aren't counted, often outweigh it.", "The gradient at Au is less sure than the known error says. Those of linear gold(I) were 11 to 38% too small, and those of square-planar gold(III) up to 1.9 mm/s off, most of all where the measured one is near zero.", "At Sr and Al, a coarser mesh of k-points may change the gradient by up to a quarter, or by 0.04 × 10²¹ V/m² where it is small."]}, "run_times": {"this_property": ["r²SCAN single point with electric field gradients (7 atoms, 2,880 k-points): 78 s on 4 vCPUs (Intel Xeon).", "r²SCAN single point with electric field gradients on a coarser k-mesh as a check (7 atoms, 1,372 k-points): 18 s on 4 vCPUs (Intel Xeon).", "r²SCAN single point (7 atoms, 9×9×9 k-mesh): 19 s on 4 vCPUs (Intel Xeon).", "Together these used 7.7 vCPU-minutes."]}}